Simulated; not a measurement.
{"formula": "Mn5B3", "space_group": "I4/mcm", "property": "orbital make-up of the electronic states", "method": {"name": "r²SCAN, with Löwdin's projections of the states", "program": "our DFT code", "known_error": "In our tests on 61 crystals, our DFT code and VASP agreed within 0.05 eV on a centre and 1 point on a share nine times in ten, but another choice of orbitals often changes a share by 10 to 60% of itself, and typically moves a centre by 0.1 eV, or by 0.3 for an early metal's d and 0.7 for a metal's p."}, "notes": ["Our DFT code projects the states on free atoms' orbitals, made orthogonal by Löwdin's method, and our own script averages over energy, so counts and shares are approximate.", "A shell's centre is the mean energy of the middle 80% of its filled states, over all its element's atoms, and its marks are the means around their 10% and 90% points. Its count includes its share of the bonds, so a formally empty shell has one too.", "Energies are from the Fermi level, and states are counted down to −12 eV, or −17 for B 2p. A shell may have gaps between its marks, so its centre is a mean and needn't be a level. Weight in a distant band can pull a mark far out, and the centre too.", "Densities of states are of both spins, and are converged to about 5%, except beside narrow peaks and in dips. Those at the Fermi level are averaged over about 0.1 eV, so beside a steep edge they take in its tail.", "The rest of the states lies in shells that aren't named, such as most elements' outer s, or in no orbital, as between the atoms. Most metals' empty p shells aren't projected on, so their neighbours' counts and shares take in part of that weight.", "The remaining notes are on the crystal's structure and ground state.", "r²SCAN can give a metal moments that are too large, or that the real one lacks, and can choose the wrong order."], "values": {"filled_shells": {"Mn 3d": {"electrons_per_atom": 5.8, "centre_eV": -2.44, "lower_mark_eV": -5.2, "upper_mark_eV": -0.7}, "B 2p": {"electrons_per_atom": 2.7, "centre_eV": -4.39, "lower_mark_eV": -7.7, "upper_mark_eV": -2.1}}, "states_at_the_fermi_level_per_eV_per_atom": 0.39, "mean_states_per_eV_per_atom_in_ranges_from_the_fermi_level": {"−1.5 to 0 eV": 0.9, "−0.3 to 0 eV": 0.37, "0 to 0.3 eV": 0.38, "0 to 1.5 eV": 0.58}, "shares_at_the_fermi_level_percent": {"Mn 3d": 87, "B 2p": 8, "the rest": 5}, "states_at_the_fermi_level_per_eV_per_atom_of_its_element": {"Mn 3d": 0.54, "B 2p": 0.079}}, "structure": {"cell": {"a": 5.372, "c": 10.103}, "sites": [["Mn", "4c", 0, 0, 0], ["Mn", "16l", 0.1716, 0.6716, 0.1445], ["B", "4a", 0, 0, 0.25], ["B", "8h", 0.3813, 0.8813, 0]], "relaxed_in": "r²SCAN", "starting_structure": "a calculated one, made by putting other elements into a structure from the Materials Project or the Crystallography Open Database and relaxing it with the learned potential PET-OMat"}, "ground_state": {"method": "r²SCAN", "program": "our DFT code", "energy_above_hull_meV_per_atom": 42, "magnetic_order": "ferromagnetic"}, "notes_on_the_results": {"notes": ["Within 1.5 eV of the Fermi level the density of states, per eV and atom and averaged over about 0.1 eV, is highest (1.32) at −0.90 eV. It stays above half of that from −1.53 to −0.48 eV, which reaches beyond those 1.5 eV. Within 1.5 eV of the Fermi level it is lowest (0.33) at +0.25 eV."]}, "run_times": {"this_property": ["Our DFT code, r²SCAN single point with density of states (16 atoms, 8×8×8 k-mesh, 14×14×14 k-mesh for the density of states, spin-polarised): 83 s on 16 vCPUs (AMD EPYC)."]}}